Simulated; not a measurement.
{"formula": "Si2O3(OH)2", "space_group": "C2", "property": "refractive index and optical absorption", "method": {"name": "r²SCAN+rVV10 by independent particles, moved to HSE06's gap, without excitons, local fields, phonons or spin–orbit coupling", "program": "dft", "known_error": "In our tests on 54 crystals with direct gaps over 1.2 eV, it missed the refractive index measured below the gap by 3% on average, while Abbe numbers were about a quarter too high, and absorption near the edge was often only half the measured."}, "notes": ["Local fields would lower the index and the absorption most for light polarised perpendicular to its layers. In our tests on four layered semiconductors, that index less the one within the layers was 0.2 to 0.6 too high, so a large birefringence may be half the real one, and a small one many times too small or of the wrong sign.", "The onsets share the error of HSE06's gap. In our tests on 19 crystals other than halides to which it gave over 6 eV, HSE06 missed the measured gap, mostly an edge of absorption, by 0.65 eV on average, and was usually too narrow.", "The remaining notes are on the crystal's structure and ground state.", "The gap in r²SCAN+rVV10 is typically 20 to 30% too narrow, by our tests."], "structure": {"cell": {"a": 15.924, "b": 4.911, "c": 6.016, "beta": 111.9}, "sites": [["H", "4c", 0.1573, 0, 0.4476], ["H", "4c", 0.2264, 0.2832, 0.314], ["Si", "4c", 0.0939, 0.3174, 0.9904], ["Si", "4c", 0.0941, 0.7924, 0.6921], ["O", "2a", 0, 0.4297, 0], ["O", "2b", 0, 0.6754, 0.5], ["O", "4c", 0.0694, 0.0593, 0.8115], ["O", "4c", 0.1398, 0.5582, 0.8899], ["O", "4c", 0.1616, 0.2291, 0.2561], ["O", "4c", 0.1677, 0.8584, 0.5727]], "relaxed_in": "r²SCAN+rVV10", "starting_structure": "a calculated one from the Alexandria database"}, "values": {"refractive_index_at_long_wavelengths": 1.46, "electronic_permittivity": 2.14, "refractive_index_at_589_nm": 1.47, "refractive_index_at_589_nm_by_polarisation": {"along c": 1.46, "along b": 1.46, "perpendicular to the bc plane": 1.48}, "birefringence_at_long_wavelengths": 0.019, "birefringence_at_589_nm": 0.019, "abbe_number": 91, "onset_of_direct_absorption_at_1_per_μm_eV": 8.85, "onset_above_band_gap_eV": 1.27, "onset_of_direct_absorption_at_10_per_μm_eV": 9.33, "direct_absorption_at_589_nm_per_μm": 0, "efficiency_of_an_ideal_solar_cell_0.5_μm_thick_by_direct_absorption_percent": 0.0}, "ground_state": {"method": "r²SCAN+rVV10", "program": "dft", "energy_above_hull_meV_per_atom": 33, "magnetic_order": "none"}, "notes_on_the_results": {"notes": ["Every transition is moved up by 1.32 eV, which makes the least direct gap 7.69 eV, as in HSE06. The band gap in HSE06 is 7.58 eV, and without phonons nothing is absorbed between the two.", "The transition across r²SCAN+rVV10's least direct gap, at Γ, is forbidden or nearly so: its Kane energy 2|p|²/m is under 0.01 eV. The first transition at that point whose mean Kane energy is 1 eV or more lies 1.19 eV higher.", "Direct absorption that is under 1 per μm, but can still matter in a thick piece, begins at the least direct gap of 7.69 eV.", "Some polarisation reaches 1 per μm at 8.79 eV, and at 8.91 eV all of them do, a spread of 0.12 eV. The first polarisation lies at 18° from a and the last along b, 90° apart.", "Up to 15 eV, the mean ε₂, smoothed by 0.1 eV, has peaks of 2.4 at 12.1 eV and 2.3 at 13.7 eV."]}, "run_times": {"this_property": ["HSE06 single point with band energies (18 atoms, 36 k-points, bands at 3 k-points): 12 s on 16 vCPUs (AMD EPYC).", "r²SCAN+rVV10 single point with independent-particle optics (18 atoms, 72 k-points, 93 bands, k·p interpolation between the k-points): 79 s on 4 vCPUs (Intel Xeon).", "r²SCAN+rVV10 single point with independent-particle optics (18 atoms, 72 k-points, 1 k-point for the optics, 35 empty bands): 69 s on 4 vCPUs (Intel Xeon).", "Together these used 13 vCPU-minutes."]}}